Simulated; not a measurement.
{"subject": "Diffusion of one Al adatom at an A step (with a square microfacet), with Si in every second site of its edge, of Al(111)", "series": ["Al adatoms at an A step (with a square microfacet) of Al(111), with a solute in its edge, in which the solute changes"], "substrate": "The cell has Al₇₈Si₂ and one adatom, in 11.28 × 11.63 Å at 90°, and is 24.7 Å high. It was cut from the fcc crystal (a = 3.990 Å in r²SCAN+rVV10), with close-packed rows along x, and its lowest 40 atoms are held. The slab is the vicinal (3 2 2) face, whose straight steps have no kinks and lie only four or five rows apart. The added element's arrangement is a chosen model, and wasn't compared with others, such as mixed, clustered or misfitted ones. The clean slab was relaxed in each semilocal method, also from one random shake, which found nothing lower by over 0.02 eV. No other reconstruction was tried, whatever the real face does.", "method": {"r²SCAN+rVV10": "Plane-wave PAW in the DFT code, with a cutoff of 450 eV (the middle of a smooth one), 3 × 3 k-points centred on Γ, Gaussian smearing of 0.15 eV extrapolated to zero, and a dipole correction. Sites and saddles were run without spin, unless a test of each found a lower magnetic state. Each site and saddle is converged to 0.03 eV/Å on DFT's own forces, and each saddle's DFT curvature along its path is negative or nearly zero, unless a doubt says otherwise. Forces had an SCF tolerance of 1e-6 eV an atom, which is looser than the default. Each energy had the default, and the program's search for lower electronic states.", "PBEsol": "Converged in the same way at its own lattice constant (+0.6%), with a cutoff of 420 eV. r²SCAN+rVV10's points didn't give its barriers, so it had a search of its own, from those paths.", "RPBE": "Converged in the same way at its own lattice constant (+1.9%), with a cutoff of 420 eV. Its points began at r²SCAN+rVV10's, and it had no search of its own for other sites or paths.", "search": "The learned potential PET-MAD-S v1.6.0, corrected to this case's 57 r²SCAN+rVV10 points, proposed the structures. From 24 unlike places it found 7 sites and traced 8 paths between sites, and 5 exchanges with one surface atom, of which DFT followed the lowest if it came within about 0.6 eV of the hops. Every energy here is DFT's, but which sites a saddle joins, and the stability of each point in other directions, rest on that corrected potential.", "left_out": "The energies have no zero-point or thermal part, and no spin–orbit coupling. The cell is neutral, and the surface has no defects but those named."}, "known_errors": ["Against 5 measured barriers along steps, r²SCAN+rVV10's median error is 35% (0.27 eV), and against 10 measured Ehrlich–Schwoebel barriers it is 0.15 eV (120% of their mean size), with 0.68 eV the worst. PBEsol's are 39% and 136%, and RPBE's 30% and 98%. Always guessing the median measured value would err by 18% and 0.05 eV (44%), so both miss our marks. It was noticed afterwards that one measured descent probably counts from a trap at the step's brink. Counted so, r²SCAN+rVV10's median error falls to 0.10 eV (85%), which still misses. Real steps have kinks, at which descent can be easier. On flat faces, mostly of metals, r²SCAN+rVV10's barriers have a median error of 26% against 87 measurements, which misses our mark of 20%.", "Against 26 measured adsorption energies of metal atoms, nearly all on metals, r²SCAN+rVV10's median error is 26% (0.53 eV; always guessing the measured median gives 15%), and it binds too strongly in 21. That misses our mark of 10%.", "A harder search from other starts, begun on another potential, was made for 7 random cases of this sort (1 slower one had not ended, and may do worse). It changed none of 27 barriers by over 0.03 eV, and 1 more had a value in only one of the searches. Rearranged structures are only met by chance, and it met one over 0.1 eV below the usual search's lowest in none of those cases.", "In 4 random cases at steps, one more layer with a finer k-mesh and more vacuum changed barriers by a mean of 0.02 eV (4% of their mean size) and at most 0.05 eV, and adsorption energies by a mean of 0.01 eV (1% or less of their mean size) and at most 0.01 eV. It changed one case's Ehrlich–Schwoebel barriers by more, from +0.09 to -0.06 eV by a hop, and from -0.07 to -0.16 by exchange. Wider terraces weren't tried. "], "meanings": "An adsorption energy is from the clean slab and the free atom, and is negative where the atom binds. The terrace's hop runs along the step, between the first and second rows behind the edge's own. A barrier for descending counts from the lowest site at the brink, or from the terrace's if the brink has none. An Ehrlich–Schwoebel barrier is the descent's saddle less that of the terrace's hop. In an exchange the adatom takes the place of an atom of the edge, and pushes it out to the step's foot. Exchange on the terrace and along the foot isn't covered, though on some (100) faces it is the terrace's easier move.", "doubts": ["Some of these results are doubtful; see the notes after them."], "energies_eV": {"barrier for hopping on the terrace": {"r²SCAN+rVV10": 0.051, "PBEsol": 0.053, "RPBE": 0.056}, "barrier for hopping along the step's foot": {"r²SCAN+rVV10": 0.515, "PBEsol": 0.436, "RPBE": 0.435}, "barrier for descending by a hop": {"r²SCAN+rVV10": 0.361, "PBEsol": 0.359, "RPBE": 0.33}, "Ehrlich–Schwoebel barrier, by a hop": {"r²SCAN+rVV10": 0.132, "PBEsol": 0.131, "RPBE": 0.116}, "barrier for descending by exchange": {"r²SCAN+rVV10": 0.002, "PBEsol": 0.013, "RPBE": 0.026}, "Ehrlich–Schwoebel barrier, by exchange": {"r²SCAN+rVV10": -0.227, "PBEsol": -0.214, "RPBE": -0.189}, "energy at the step's foot, from the terrace": {"r²SCAN+rVV10": -0.688, "PBEsol": -0.648, "RPBE": -0.511}, "adsorption energy at the step's foot": {"r²SCAN+rVV10": -3.54, "PBEsol": -3.619, "RPBE": -2.992}, "adsorption energy in the rearranged structure": {"r²SCAN+rVV10": -3.842}}, "agreement_between_methods": ["The barrier for hopping along the step's foot spans 0.080 eV among these 3 methods, or 17% of their mean size.", "The adsorption energy at the step's foot spans 0.627 eV among these 3 methods, or 19% of their mean size.", "Of descent by a hop and descent by exchange, descent by exchange is lower in r²SCAN+rVV10, PBEsol and RPBE.", "They agree on the sign of each energy that more than one of them gives."], "rates_per_second": {"about": "At 25, 100, 250 and 400 °C, for crossing one copy of that saddle from the site that its barrier counts from, by transition-state theory with no tunnelling or recrossing. Every method takes r²SCAN+rVV10's prefactors, which treat the adatom alone, on a held slab, as a quantum harmonic oscillator. The prefactors haven't been checked against measurements, and an error of 0.1 eV in a barrier changes a rate 49-fold at 25 °C and 5.6-fold at 400 °C.", "hopping on the terrace": {"prefactor": "3.4e12, 3.4e12, 3.4e12, 3.4e12 (from vibrations of 2.7, 6.1 and 6.8 THz at the site, and 5.0 and 6.7 THz across the saddle)", "note": "The barrier is under 3 kT from 25 °C in r²SCAN+rVV10, PBEsol and RPBE. The motion is then no longer by separate hops, and the rate is only a scale.", "r²SCAN+rVV10": "4.7e11, 7.0e11, 1.1e12, 1.4e12", "PBEsol": "4.4e11, 6.5e11, 1.0e12, 1.3e12", "RPBE": "3.9e11, 6.0e11, 9.7e11, 1.3e12", "fastest_over_slowest": "1.2, 1.2, 1.1, 1.1"}, "hopping along the step's foot": {"prefactor": "7.6e12, 7.4e12, 7.3e12, 7.3e12 (from vibrations of 5.3, 6.0 and 6.3 THz at the site, and 4.3 and 6.5 THz across the saddle)", "r²SCAN+rVV10": "1.5e4, 8.2e5, 8.0e7, 1.0e9", "PBEsol": "3.2e5, 9.6e6, 4.6e8, 4.0e9", "RPBE": "3.4e5, 9.9e6, 4.7e8, 4.0e9", "fastest_over_slowest": "23, 12, 5.9, 4"}, "descending by a hop": {"prefactor": "8.3e12, 8.1e12, 8.0e12, 7.9e12 (from vibrations of 5.5, 6.6 and 8.1 THz at the site, and 5.6 and 6.7 THz across the saddle)", "r²SCAN+rVV10": "6.6e6, 1.1e8, 2.7e9, 1.6e10", "PBEsol": "7.1e6, 1.2e8, 2.8e9, 1.6e10", "RPBE": "2.2e7, 2.8e8, 5.3e9, 2.7e10", "fastest_over_slowest": "3.3, 2.6, 2, 1.7"}, "descending by exchange": {"prefactor": "3.4e12, 3.4e12, 3.4e12, 3.4e12 (assumed to be that for hopping on the terrace, so these rates may be tenfold off or more)", "note": "The barrier is under 3 kT from 25 °C in r²SCAN+rVV10, PBEsol and RPBE. The motion is then no longer by separate hops, and the rate is only a scale.", "r²SCAN+rVV10": "3.2e12, 3.2e12, 3.2e12, 3.3e12", "PBEsol": "2.1e12, 2.3e12, 2.5e12, 2.7e12", "RPBE": "1.2e12, 1.5e12, 1.9e12, 2.1e12", "fastest_over_slowest": "2.5, 2.1, 1.7, 1.5"}}, "sites_and_saddles_in_r²SCAN+rVV10": {"terrace site": {"nearest_neighbours_A": "1 Al at 2.57, 1 Al at 2.59, 1 Al at 2.89, 1 Al at 2.94", "distance_beyond_the_edge's_row_A": -3.56, "height_over_the_edge's_row_A": 1.92, "most_displaced_atom_of_the_slab": "Al, by 0.35 Å", "adatom's_Hirshfeld_moment_muB": 0.0, "change_in_the_work_function_eV": 0.04, "atoms_around_the_adatom_A": "Al 0.00 0.00 0.00; Al -0.77 1.03 -2.22; Al 0.89 -1.84 -1.59; Al -1.96 -1.46 -1.54; Al 2.04 0.82 -1.96; Si -0.74 -3.91 -1.39; Al -3.54 0.93 -2.14; Al 0.75 3.29 -2.61; Al -0.62 -1.17 -4.05"}, "saddle on the terrace": {"energy_over_the_terrace_site_eV": 0.051, "nearest_neighbours_A": "2 Al at 2.62, 1 Al at 2.75", "distance_beyond_the_edge's_row_A": -3.8, "height_over_the_edge's_row_A": 2.03, "most_displaced_atom_of_the_slab": "Al, by 0.20 Å", "adatom's_Hirshfeld_moment_muB": 0.0, "change_in_the_work_function_eV": 0.05, "adatom's_rough_share_of_the_motion_along_the_path": 0.69, "atoms_around_the_adatom_A": "Al 0.00 0.00 0.00; Al -0.33 -1.97 -1.69; Al 1.19 0.71 -2.22; Al -1.68 0.60 -2.08; Al 2.48 -1.74 -1.66; Al -3.15 -1.80 -1.71; Al -0.29 3.02 -2.64"}, "site at the brink": {"energy_over_the_terrace_site_eV": -0.178, "nearest_neighbours_A": "1 Si at 2.47, 2 Al at 2.54", "distance_beyond_the_edge's_row_A": -0.44, "height_over_the_edge's_row_A": 1.16, "most_displaced_atom_of_the_slab": "Al, by 0.95 Å, with its neighbours 1 Si at 2.46, 1 Al at 2.54, 1 Al at 2.62, 1 Al at 2.74, 1 Al at 3.02 Å", "adatom's_Hirshfeld_moment_muB": 0.0, "change_in_the_work_function_eV": -0.08, "atoms_around_the_adatom_A": "Al 0.00 0.00 0.00; Si 1.98 -0.87 -1.18; Al 0.20 2.05 -1.47; Al -1.97 -1.24 -1.02; Al 0.12 -0.31 -3.09; Al -2.62 1.65 -1.55; Al 3.02 1.72 -1.52"}, "saddle of the descent by a hop": {"energy_over_the_terrace_site_eV": 0.183, "nearest_neighbours_A": "1 Si at 2.48, 1 Al at 2.60", "distance_beyond_the_edge's_row_A": 0.85, "height_over_the_edge's_row_A": 1.5, "most_displaced_atom_of_the_slab": "Al, by 0.38 Å", "adatom's_Hirshfeld_moment_muB": 0.0, "change_in_the_work_function_eV": -0.04, "adatom's_rough_share_of_the_motion_along_the_path": 0.92, "atoms_around_the_adatom_A": "Al 0.00 0.00 0.00; Si 1.55 0.64 -1.83; Al -1.94 0.52 -1.65; Al -0.19 2.77 -2.04; Al 1.26 -1.57 -3.37; Al -1.55 -1.58 -3.41; Al -0.18 0.82 -4.01"}, "saddle of the descent by exchange": {"energy_over_the_terrace_site_eV": -0.176, "nearest_neighbours_A": "1 Si at 2.48, 1 Al at 2.53, 1 Al at 2.54", "distance_beyond_the_edge's_row_A": -0.45, "height_over_the_edge's_row_A": 1.11, "most_displaced_atom_of_the_slab": "Al, by 1.14 Å, with its neighbours 1 Si at 2.45, 1 Al at 2.53, 1 Al at 2.61, 1 Al at 2.75, 1 Al at 2.95, 1 Al at 3.03 Å", "adatom's_Hirshfeld_moment_muB": 0.0, "change_in_the_work_function_eV": -0.09, "adatom's_rough_share_of_the_motion_along_the_path": 0.3, "atoms_around_the_adatom_A": "Al 0.00 0.00 0.00; Si -2.08 -0.74 -1.14; Al 1.91 -1.36 -0.96; Al -0.45 2.02 -1.46; Al -0.32 -0.31 -3.13; Al 2.36 1.60 -1.47; Al -3.25 1.75 -1.49; Al 0.99 -2.84 -2.91"}, "site at the step's foot": {"energy_over_the_terrace_site_eV": -0.688, "nearest_neighbours_A": "1 Si at 2.64, 1 Al at 2.66, 1 Al at 2.70, 1 Al at 2.73, 1 Al at 2.81", "distance_beyond_the_edge's_row_A": 2.13, "height_over_the_edge's_row_A": -0.04, "most_displaced_atom_of_the_slab": "Al, by 0.22 Å", "adatom's_Hirshfeld_moment_muB": 0.0, "change_in_the_work_function_eV": -0.02, "atoms_around_the_adatom_A": "Al 0.00 0.00 0.00; Si 1.47 2.13 -0.54; Al -1.63 2.07 -0.36; Al 1.44 -0.01 -2.28; Al -1.50 -0.01 -2.28; Al -0.02 -2.35 -1.54; Al -0.06 2.38 -2.76; Al 2.79 -2.42 -1.76; Al -2.86 -2.41 -1.75"}, "saddle along the step's foot": {"energy_over_the_terrace_site_eV": -0.172, "nearest_neighbours_A": "1 Al at 2.59, 1 Si at 2.69, 2 Al at 2.87", "distance_beyond_the_edge's_row_A": 2.7, "height_over_the_edge's_row_A": -0.12, "most_displaced_atom_of_the_slab": "Al, by 0.37 Å", "adatom's_Hirshfeld_moment_muB": 0.0, "change_in_the_work_function_eV": -0.01, "adatom's_rough_share_of_the_motion_along_the_path": 0.9, "atoms_around_the_adatom_A": "Al 0.00 0.00 0.00; Al 0.00 0.63 -2.52; Si 0.00 2.62 -0.60; Al -1.40 -1.82 -1.72; Al 1.40 -1.82 -1.72; Al 2.83 0.55 -2.18; Al -2.83 0.55 -2.18; Al 2.83 2.64 -0.42; Al -2.83 2.64 -0.42"}, "rearranged structure": {"energy_over_the_terrace_site_eV": -0.989, "nearest_neighbours_A": "1 Si at 2.60, 2 Al at 2.78, 2 Al at 2.79, 1 Al at 2.80, 1 Al at 2.85, 1 Al at 2.94", "distance_beyond_the_edge's_row_A": 0.02, "height_over_the_edge's_row_A": -0.01, "most_displaced_atom_of_the_slab": "Si, by 2.71 Å, with its neighbours 1 Al at 2.58, 2 Al at 2.59, 1 Al at 2.60, 1 Al at 2.72 Å", "adatom's_Hirshfeld_moment_muB": 0.0, "change_in_the_work_function_eV": 0.03, "atoms_around_the_adatom_A": "Al 0.00 0.00 0.00; Si -1.48 -2.12 0.26; Al 1.36 0.32 -2.40; Al 2.78 0.03 0.01; Al -1.47 2.33 -0.44; Al -0.01 -2.08 -1.87; Al 1.37 2.40 -0.45; Al -1.47 0.33 -2.42; Al -2.94 -0.01 -0.01; Al 2.78 -2.10 -1.76; Al -0.06 2.72 -2.88; Al -2.92 -2.08 -1.88"}}, "clean_surface": {"work_function_eV": {"r²SCAN+rVV10": 4.26, "PBEsol": 4.21, "RPBE": 4.08}}, "free_atom": {"moment_muB": {"r²SCAN+rVV10": 1.0, "PBEsol": 1.0, "RPBE": 1.0}}, "notes_on_the_results": {"doubts": ["The search met a structure in which the atom has gone beneath the surface, or displaced or reacted with its atoms, and which is 0.30 eV lower in r²SCAN+rVV10 and 0.22 eV lower in PBEsol. So any barriers are those of a metastable adatom, and the barrier to that structure, which wasn't calculated, may be lower."]}, "run_times": ["r²SCAN+rVV10 relaxation of a bulk metal in the DFT code (1 atoms): 7 s on 8 vCPUs (AMD EPYC).", "r²SCAN+rVV10 relaxation of a clean slab (80 atoms): 119 s on 16 vCPUs (AMD EPYC).", "search for sites and paths on the learned potential PET-MAD-S v1.6.0 (81 atoms): 387 s on 8 vCPUs (Intel Xeon).", "r²SCAN+rVV10 single points that steer the search in the DFT code, 8 runs (81 atoms): 73 to 233 s each on 16 vCPUs (AMD EPYC, Intel Xeon, Intel Xeon 6975P-C).", "search for sites and paths on the learned potential PET-MAD-S v1.6.0, corrected to the DFT points so far, 9 runs (81 atoms): 275 to 938 s each on 8 vCPUs (AMD EPYC, Intel Xeon).", "r²SCAN+rVV10 points that settle a minimum, and its search for lower states, in the DFT code, 5 runs (81 atoms): 162 to 365 s each on 16 vCPUs (AMD EPYC, AMD EPYC 9755, Intel Xeon, Intel Xeon 6975P-C).", "r²SCAN+rVV10 points that settle a saddle, and its search for lower states, in the DFT code, 6 runs (81 atoms): 213 to 511 s each on 16 vCPUs (Intel Xeon, Intel Xeon 6975P-C, Intel Xeon Platinum 8488C).", "r²SCAN+rVV10 single point of a clean slab, with the search for lower states, in the DFT code (80 atoms): 356 s on 16 vCPUs (AMD EPYC 9755).", "r²SCAN+rVV10 states of a free atom in the DFT code (1 atoms): 222 s on 8 vCPUs (AMD EPYC).", "r²SCAN+rVV10 single points for the adatom's vibrations in the DFT code, 6 runs (81 atoms): 117 to 253 s each on 16 vCPUs (Intel Xeon, Intel Xeon Platinum 8488C).", "PBEsol relaxation of a bulk metal in the DFT code (1 atoms): 5 s on 8 vCPUs (AMD EPYC).", "PBEsol relaxation of a clean slab, 2 runs (80 atoms): 19 to 499 s each on 16 vCPUs (AMD EPYC, Intel Xeon).", "PBEsol single point of a clean slab, with the search for lower states, in the DFT code (80 atoms): 160 s on 16 vCPUs (Intel Xeon 6975P-C).", "PBEsol states of a free atom in the DFT code (1 atoms): 65 s on 8 vCPUs (AMD EPYC).", "PBEsol points that settle a minimum, and its search for lower states, in the DFT code, 6 runs (81 atoms): 85 to 141 s each on 16 vCPUs (AMD EPYC, Intel Xeon, Intel Xeon 6975P-C).", "PBEsol points that settle a saddle, and its search for lower states, in the DFT code, 8 runs (81 atoms): 123 to 244 s each on 16 vCPUs (AMD EPYC, AMD EPYC 9755, Intel Xeon, Intel Xeon 6975P-C).", "PBEsol single points that steer the search in the DFT code, 3 runs (81 atoms): 111 to 114 s each on 16 vCPUs (AMD EPYC 9755, Intel Xeon).", "RPBE relaxation of a bulk metal in the DFT code (1 atoms): 6 s on 8 vCPUs (AMD EPYC).", "RPBE relaxation of a clean slab, 2 runs (80 atoms): 29 to 109 s each on 16 vCPUs (AMD EPYC, Intel Xeon).", "RPBE single point of a clean slab, with the search for lower states, in the DFT code (80 atoms): 152 s on 16 vCPUs (Intel Xeon 6975P-C).", "RPBE states of a free atom in the DFT code (1 atoms): 41 s on 8 vCPUs (AMD EPYC).", "RPBE points that settle a minimum, and its search for lower states, in the DFT code, 3 runs (81 atoms): 124 to 183 s each on 16 vCPUs (Intel Xeon).", "RPBE points that settle a saddle, and its search for lower states, in the DFT code, 5 runs (81 atoms): 119 to 458 s each on 16 vCPUs (AMD EPYC, Intel Xeon)."]}